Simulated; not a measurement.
{"formula": "BaGa12O19", "space_group": "P6_3mc", "property": "elastic stiffness", "method": {"name": "r²SCAN, from the stresses under strains of about 1% with the atoms relaxed, at 0 K", "program": "dft", "known_error": "In our tests of r²SCAN on semiconductors and insulators without moments, the bulk modulus was typically 6% from the measured one (167 crystals), and the shear modulus 4%, mostly too high (57)."}, "notes": ["The constants are the independent ones, in Voigt's notation, with x along a and y in the plane of a and b.", "The first three moduli are a polycrystal's, as Hill's means of Reuss's and Voigt's bounds, and they give the sound speeds and the Debye temperature. The hydrostatic bulk modulus is a single crystal's, in the limit of zero pressure. The minimum conductivity is Cahill's estimate of what vibrations alone would carry in the same solid fully disordered, at high temperature, and isn't the crystal's.", "An elastically stable crystal can still have unstable vibrations.", "The remaining notes are on the crystal's structure and ground state.", "The gap in r²SCAN is typically 20 to 30% too narrow, by our tests."], "structure": {"cell": {"a": 5.808, "c": 23.004}, "sites": [["Ba", "2b", "1/3", "2/3", -0.0004], ["Ga", "2a", 0, 0, 0.0109], ["Ga", "2a", 0, 0, 0.2511], ["Ga", "2b", "1/3", "2/3", 0.2782], ["Ga", "2b", "1/3", "2/3", 0.4402], ["Ga", "2b", "1/3", "2/3", 0.5616], ["Ga", "2b", "1/3", "2/3", 0.7237], ["Ga", "6c", 0.1675, 0.8325, 0.8594], ["Ga", "6c", 0.169, 0.831, 0.143], ["O", "2a", 0, 0, 0.1011], ["O", "2a", 0, 0, 0.3977], ["O", "2b", "1/3", "2/3", 0.196], ["O", "2b", "1/3", "2/3", 0.8056], ["O", "6c", 0.1549, 0.8451, 0.6984], ["O", "6c", 0.1557, 0.8443, 0.3021], ["O", "6c", 0.182, 0.818, 0.502], ["O", "6c", 0.4972, 0.5028, 0.1029], ["O", "6c", 0.4977, 0.5023, 0.8991]], "relaxed_in": "r²SCAN", "starting_structure": "a calculated one from the Materials Project"}, "values": {"bulk_modulus_GPa": 186, "shear_modulus_GPa": 87.1, "young_modulus_GPa": 226, "poisson_ratio": 0.3, "elastically_stable": true, "elastic_constants_GPa": {"C11": 356, "C12": 167, "C13": 101, "C33": 265, "C44": 72.8}, "density_g_per_cm3": 6.31, "hydrostatic_bulk_modulus_GPa": 182, "bulk_modulus_bounds_GPa": [182, 191], "shear_modulus_bounds_GPa": [85.8, 88.5], "universal_anisotropy_index": 0.21, "bulk_over_shear_modulus": 2.14, "young_moduli_along_x_y_z_GPa": [265, 265, 226], "linear_compressibilities_along_x_y_z_per_TPa": [1.39, 1.39, 2.71], "longitudinal_sound_speed_km_per_s": 6.92, "transverse_sound_speed_km_per_s": 3.71, "mean_sound_speed_km_per_s": 4.15, "debye_temperature_K": 564, "minimum_lattice_thermal_conductivity_W_per_m_K": 1.7}, "ground_state": {"method": "r²SCAN", "program": "dft", "energy_above_hull_meV_per_atom": 0, "magnetic_order": "none"}, "run_times": {"this_property": ["r²SCAN relaxation in a fixed cell for the elastic constants, 2 runs (64 atoms, 50 k-points): 2.7 min (6 steps) and 4.1 min (5 steps) on 4 vCPUs (Intel Xeon 6975P-C).", "r²SCAN relaxation in a fixed cell for the elastic constants, 2 runs (64 atoms, 50 k-points, 6 steps): 92 s to 2.5 min each on 16 vCPUs.", "r²SCAN relaxation in a fixed cell for the elastic constants (64 atoms, 50 k-points, 3 steps): 5 s on one H100 GPU.", "Together these used 92 vCPU-minutes and 5 s of an H100."]}}